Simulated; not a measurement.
{"formula": "BaGa2Sn2", "space_group": "I4/mmm", "property": "optical response and colour of a metal", "method": {"name": "r²SCAN", "program": "dft", "known_error": "In our tests on 21 metals, its reflectance near 633 nm missed the measured one by 4 percentage points in the median, but by 19 to 28 in copper, TiN and AuAl₂, and in an earlier test by 38 in VN."}, "notes": ["The spectrum is that of independent particles, without local fields or spin–orbit coupling. The free electrons' damping isn't calculated, but taken as 0.1 eV. The transitions between bands are smeared by 0.1 eV, and their lifetimes, which would smooth peaks and dips, are left out.", "A reflectance is a flat surface's at normal incidence, and the colour is that of its mirror reflection in daylight. They and ε are means over polarisations. The film is free-standing and has that mean ε, and the sunlight is AM1.5G. The sphere is far smaller than the wavelength, and a value for a range is a mean over photon energy.", "The lowest plasmon is taken as the first energy at which ε₁ rises through zero with an ε₂ under 2, or under 5 if that zero is sharp. The strongest peak of energy loss can lie far higher. Over 8 eV ε₁ often grazes zero, so the plasmon can be many eV wide, and another zero could have counted. Its energy hasn't been tested against measurement.", "The remaining notes are on the crystal's structure and ground state.", "r²SCAN puts grey tin, the reference for Sn, about 0.1 eV per atom too far below white tin, the metal (against the real difference in Mehl et al., arXiv:2010.07168). So a metal's formation energy can be about 0.1 eV too high for each Sn atom, as our fit to measured intermetallics also finds, with a wide scatter. That changes its energy above the hull only where elemental Sn is a competing phase."], "structure": {"cell": {"a": 5.07, "c": 10.483}, "sites": [["Ba", "2a", 0, 0, 0], ["Ga", "4e", 0, 0, 0.379], ["Sn", "4d", 0, 0.5, 0.25]], "relaxed_in": "r²SCAN", "starting_structure": "a calculated one from the Alexandria database"}, "values": {"unscreened_plasma_energy_of_free_electrons_eV": 6.07, "least_unscreened_plasma_energy_over_polarisations_eV": 2.18, "polarisation_of_plasmon_and_onset": "across c", "lowest_plasmon_eV": 11.5, "interband_onset_eV": null, "reflectance_percent": {"450 nm": 63, "550 nm": 60, "633 nm": 60, "650 nm": 60}, "permittivity_at_633_nm": {"ε1": 2.5, "ε2": 28}, "interband_ε2": {"0.5 eV": 28, "0.75 eV": 12, "1 eV": 9.0, "1.25 eV": 9.0, "1.5 eV": 15, "2 eV": 28, "3 eV": 19, "5 eV": 4.7}, "colour_CIELAB": {"L*": 82, "a*": 0, "b*": -2, "C*": 2}, "sunlight_absorbed_by_an_opaque_piece_percent": 37, "daylight_through_a_10_nm_film_percent": 16, "width_of_hyperbolic_range_eV": 0.61, "absorption_of_a_small_sphere_in_water_um2_per_um3": {"400 to 700 nm": 11, "700 to 1350 nm": 4.7}, "mean_interband_ε2_from_800_to_2500_nm": 13}, "ground_state": {"method": "r²SCAN", "program": "dft", "energy_above_hull_meV_per_atom": 35, "magnetic_order": "none"}, "notes_on_the_results": {"notes": ["The free electrons' plasma energy is 6.07 eV (7.3 across c and 2.2 along c). The plasmon is given for light polarised across c, where the crystal conducts best. That polarisation's ε₁ first rises through zero at 1.54 eV, but with an ε₂ of 15 that is too damped to count as a plasmon. The lowest zero that is sharp, or has little loss, is the plasmon at 11.50 eV.", "Up to 8 eV, the mean ε₂ of the transitions between bands has a local peak of 29 at 1.9 eV. For light polarised across c, the ε₂ of the transitions between bands is already over 1 at 0.3 eV, the lowest energy that is looked at, so no onset is given. A clear window, in which it stays under 1 just above the plasmon, is looked for only where the plasmon lies under 5 eV.", "At 633 nm, by axis, ε is −4.0 + 26i across c and 15 + 33i along c. Depending on the polarisation, it reflects 61% across c and 57% along c, a contrast of 3 points by the unrounded values.", "Between 0.5 and 5 eV, a small sphere of it in water absorbs with its most prominent peak at 1.46 eV, where its cross-section for each volume is 8.4 μm² per μm³ and ε is −4.0 + 14i for the polarisation that absorbs most. By 5 eV that cross-section has risen further, to 95. The sphere's plasmon needs ε₁ near −3.5 and a small ε₂.", "From 0.70 eV to 1.31 eV the crystal is hyperbolic: ε₁ is negative for one polarisation and positive for another, and in both larger in size than ε₂. The loss matters least at 1.05 eV, where ε is −34 + 14i across c and 21 + 8.1i along c. Its lower end is set by the positive ε₁, and just beyond it ε is 12 + 12i along c. Its upper end is set by the negative ε₁, and just beyond it ε is −12 + 12i across c."]}, "run_times": {"this_property": ["r²SCAN single point with independent-particle optics (5 atoms, 432 k-points, 77 bands, k·p interpolation between the k-points): 53 s on 4 vCPUs (AMD EPYC)."]}}